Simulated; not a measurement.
{"material": "amorphous Ti₃₆Si₃₄Nb₃₀ oxide", "family": "optical oxide films and glasses", "design": {"base": "Nb", "second": "Si", "second_percent": 34, "third": "Ti", "third_percent": 36, "fourth": null, "fourth_percent": 0}, "nominal_atomic_percent": {"Nb": 9.52, "O": 68.25, "Si": 10.79, "Ti": 11.43}, "method": "One cell of this glass, which learned potentials quenched from the melt and DFT then relaxed. One cell's values scatter about the glass's. Springs kept the hot anions from pairing. So fast a quench leaves more disorder than a real glass has, and the composition may really crystallise or unmix. VASP then calculated the cells in r²SCAN+rVV10 at one k-point, without spin. A cell counts as relaxed if no force is over 0.15 eV/Å. A learned potential proposes how the ions follow a strain or a field, and directions in which it slides are pinned. That can leave one cell's modulus a fifth too high. The moduli are Voigt's averages, an upper bound. Neighbours are counted within 1.32 times the cation's usual distance to its three nearest anions, and their means are over the cations. The mean bond length averages each kind of bond's median. The formation energy is from the elements' crystals and molecules, whose runs had their own cutoff and k-meshes, with no correction. The electrons' responses are plain r²SCAN's. The spectrum is of independent electrons on a finer mesh, with the empty bands raised by HSE06's shift. Tauc's line is fitted where α is 30,000 to 200,000 per cm, and no gap is given where it ends well below the cells' lowest transitions. The index is at 633 nm, from ε∞ in a finite field, with that spectrum's dispersion.", "check_against_measurements": {"summary": "Against measurements on dense films and bulk glasses of oxides and oxynitrides, this method's mean error, and its root-mean-square error in a change, were: density 1% low and 5% (45 cases); Young's modulus 18% low and 21% (29 cases); index 1% high and 3% (34 cases); dielectric constant κ 3% low and 37% (76 cases); Tauc gap 13% low and 23% (31 cases, and 1 with no value). Over amorphous materials of all sorts, they were 1% high and 2% for 50 bond lengths, and 1% high and 13% for 53 coordination numbers. No formation energy or thermal conductivity was compared.", "properties": {"density": {"bar": "met", "least_change_taken_as_resolved": "12%"}, "Young's modulus": {"bar": "missed, with an error in a change of 21% (23% among films), against a bar of 11% and 64% for predicting no change", "least_change_taken_as_resolved": "26%"}, "refractive index": {"bar": "missed, with an error in a change of 4.1% among films, against a bar of 3.5% and 19% for predicting no change", "least_change_taken_as_resolved": "7%"}, "dielectric constant κ": {"bar": "missed, with an error in a change of 37% (45% among films), against a bar of 15% and 90% for predicting no change", "least_change_taken_as_resolved": "57%"}, "Tauc gap": {"bar": "missed, with an error in a change of 23%, against a bar of 9% and 39% for predicting no change", "least_change_taken_as_resolved": "26%"}, "mean bond length": {"bar": "missed, with an error in a change of 2.7% among films, against a bar of 2% and 22% for predicting no change", "least_change_taken_as_resolved": "4%"}, "mean coordination number": {"bar": "missed, with an error in a change of 13% (15% among films), against a bar of 10% and 69% for predicting no change", "least_change_taken_as_resolved": "17%"}}}, "atoms_in_the_cell": {"Nb": 10, "O": 69, "Si": 11, "Ti": 11}, "density_g_per_cm3": 3.443, "youngs_modulus_gpa": 91.554, "mean_coordination": 4.938, "mean_bond_length_angstrom": 1.846, "formation_energy_ev_per_atom": -3.008, "static_dielectric_constant": 13.109, "refractive_index": 1.979, "tauc_gap_ev": 4.383, "bulk_modulus_gpa": 75.48, "shear_modulus_gpa": 35.272, "electronic_dielectric_constant": 3.744, "hse06_gap_between_levels_at_gamma_ev": 4.455, "failures": [], "structure_from_the_learned_potential": {"cubic_cell_side_angstrom": 11.13, "positions_angstrom": {"Nb": [[7.024, 7.43, 6.336], [3.558, 4.345, 2.819], [5.199, 3.455, 6.196], [0.053, 8.021, 7.762], [4.824, 1.455, 2.128], [0.629, 8.442, 1.212], [8.129, 2.529, 5.384], [3.65, 9.86, 4.727], [8.646, 7.929, 10.541], [4.863, 9.971, 8.036]], "O": [[5.911, 8.516, 7.335], [0.541, 9.84, 7.375], [7.797, 0.172, 0.564], [3.511, 6.61, 10.772], [3.542, 0.21, 7.945], [2.301, 5.086, 1.372], [9.085, 8.706, 3.199], [4.268, 2.132, 9.734], [3.796, 2.545, 3.326], [3.898, 8.69, 8.992], [8.136, 0.733, 4.786], [4.127, 4.389, 4.969], [5.717, 6.811, 9.406], [6.414, 1.577, 3.011], [0.547, 10.251, 1.941], [8.068, 6.228, 10.499], [6.903, 3.944, 4.879], [1.563, 7.349, 8.442], [11.012, 5.589, 4.529], [5.767, 4.327, 10.203], [1.581, 3.818, 3.505], [0.905, 6.842, 0.115], [10.479, 7.831, 5.883], [7.499, 8.746, 1.045], [1.103, 3.774, 7.224], [1.096, 1.08, 3.656], [1.801, 1.875, 8.847], [4.143, 3.147, 1.025], [8.02, 9.011, 5.839], [10.87, 5.981, 7.455], [5.161, 10.956, 1.014], [8.157, 1.79, 9.78], [10.403, 2.514, 8.671], [8.703, 2.777, 1.043], [5.64, 6.482, 5.318], [6.115, 1.814, 5.765], [5.134, 10.404, 5.865], [4.998, 8.682, 0.157], [8.258, 6.317, 5.047], [0.679, 7.419, 2.737], [2.917, 5.809, 6.845], [6.816, 7.3, 3.036], [3.489, 9.077, 2.942], [4.525, 0.202, 3.683], [0.562, 1.844, 1.45], [7.502, 9.119, 9.745], [8.3, 4.194, 8.86], [6.208, 2.141, 0.417], [10.03, 8.524, 0.581], [9.924, 8.13, 9.093], [8.268, 2.069, 7.211], [8.034, 4.864, 2.558], [9.476, 2.77, 3.573], [1.869, 4.894, 9.721], [2.281, 9.094, 0.387], [2.123, 10.612, 5.446], [5.933, 4.473, 7.495], [3.523, 8.178, 5.504], [3.801, 2.654, 7.208], [2.72, 6.008, 3.753], [9.429, 3.924, 5.936], [10.615, 10.518, 5.094], [6.738, 9.889, 3.404], [0.478, 1.282, 6.624], [5.79, 10.763, 9.366], [10.635, 4.396, 2.074], [2.852, 0.37, 1.632], [7.823, 6.526, 7.678], [5.241, 5.083, 2.762]], "Si": [[8.804, 2.703, 8.618], [4.537, 7.626, 10.096], [7.545, 8.687, 2.68], [0.659, 10.892, 6.135], [1.297, 0.528, 2.108], [9.133, 3.75, 2.263], [5.054, 3.054, 10.79], [3.356, 1.733, 8.461], [0.632, 2.364, 7.833], [2.134, 5.818, 11.034], [7.803, 1.743, 0.204]], "Ti": [[3.697, 9.706, 1.267], [0.798, 5.561, 3.04], [9.561, 9.072, 4.909], [3.691, 6.305, 5.328], [6.868, 5.355, 9.106], [6.36, 0.231, 4.463], [9.811, 5.651, 5.884], [1.521, 5.385, 7.972], [6.849, 5.626, 3.703], [0.288, 2.613, 3.103], [6.571, 10.086, 11.068]]}}, "structure_relaxed_by_dft": {"cubic_cell_side_angstrom": 11.143, "positions_angstrom": {"Nb": [[7.026, 7.432, 6.349], [3.569, 4.333, 2.805], [5.208, 3.476, 6.203], [0.052, 8.017, 7.773], [4.849, 1.46, 2.124], [0.62, 8.47, 1.233], [8.141, 2.549, 5.376], [3.658, 9.867, 4.718], [8.661, 7.935, 10.552], [4.852, 9.968, 8.053]], "O": [[5.892, 8.519, 7.325], [0.537, 9.832, 7.376], [7.801, 0.161, 0.563], [3.511, 6.617, 10.807], [3.553, 0.214, 7.951], [2.289, 5.076, 1.373], [9.103, 8.685, 3.197], [4.267, 2.13, 9.758], [3.794, 2.535, 3.326], [3.888, 8.689, 9.011], [8.143, 0.745, 4.793], [4.129, 4.386, 4.964], [5.711, 6.821, 9.409], [6.43, 1.613, 3.02], [0.566, 10.265, 2.004], [8.071, 6.233, 10.521], [6.908, 3.956, 4.878], [1.569, 7.349, 8.458], [11.046, 5.584, 4.525], [5.79, 4.327, 10.204], [1.6, 3.837, 3.508], [0.904, 6.858, 0.15], [10.49, 7.829, 5.888], [7.504, 8.743, 1.056], [1.102, 3.777, 7.208], [1.142, 1.108, 3.697], [1.805, 1.887, 8.845], [4.165, 3.174, 1.029], [8.017, 9.008, 5.82], [10.902, 5.987, 7.447], [5.169, 10.961, 1.02], [8.166, 1.803, 9.789], [10.403, 2.507, 8.642], [8.699, 2.772, 1.053], [5.652, 6.47, 5.328], [6.096, 1.822, 5.743], [5.139, 10.406, 5.856], [5.005, 8.689, 0.161], [8.273, 6.316, 5.064], [0.666, 7.445, 2.768], [2.918, 5.821, 6.832], [6.813, 7.323, 3.075], [3.502, 9.071, 2.939], [4.55, 0.185, 3.666], [0.553, 1.854, 1.507], [7.506, 9.115, 9.76], [8.322, 4.213, 8.86], [6.209, 2.128, 0.41], [10.044, 8.565, 0.579], [9.932, 8.107, 9.103], [8.224, 2.107, 7.212], [8.038, 4.871, 2.564], [9.478, 2.784, 3.575], [1.865, 4.914, 9.726], [2.267, 9.12, 0.39], [2.122, 10.6, 5.446], [5.953, 4.512, 7.489], [3.554, 8.183, 5.491], [3.831, 2.675, 7.234], [2.72, 6.024, 3.741], [9.45, 3.919, 5.924], [10.617, 10.526, 5.096], [6.768, 9.924, 3.402], [0.495, 1.27, 6.626], [5.774, 10.744, 9.396], [10.647, 4.414, 2.081], [2.863, 0.381, 1.648], [7.824, 6.551, 7.71], [5.236, 5.109, 2.779]], "Si": [[8.804, 2.713, 8.617], [4.536, 7.63, 10.118], [7.556, 8.7, 2.693], [0.659, 10.889, 6.134], [1.313, 0.538, 2.147], [9.146, 3.761, 2.256], [5.069, 3.062, 10.798], [3.365, 1.739, 8.473], [0.635, 2.366, 7.825], [2.126, 5.829, 11.051], [7.81, 1.731, 0.202]], "Ti": [[3.691, 9.721, 1.273], [0.82, 5.592, 3.021], [9.572, 9.066, 4.91], [3.695, 6.308, 5.311], [6.889, 5.374, 9.112], [6.36, 0.241, 4.488], [9.842, 5.655, 5.866], [1.529, 5.388, 7.969], [6.847, 5.633, 3.714], [0.301, 2.626, 3.162], [6.569, 10.069, 11.095]]}}, "run_times": ["melt and quench on the learned potential PET-MAD-S 1.6 (with VASP's single points, to correct its pressure), 6 runs (101 to 104 atoms): 5,578 to 11,162 s each on 4 vCPUs (AMD EPYC).", "r²SCAN+rVV10 relaxation in VASP, 6 runs (101 to 104 atoms): 428 to 1,501 s each on 16 vCPUs (AMD EPYC, Intel Xeon).", "r²SCAN response to a field in VASP, 4 runs (101 to 104 atoms): 1,386 to 4,418 s each on 16 vCPUs (AMD EPYC, Intel Xeon).", "r²SCAN+rVV10 force constants in VASP, 4 runs (101 to 104 atoms): 600 to 1,003 s each on 16 vCPUs (AMD EPYC, Intel Xeon).", "r²SCAN+rVV10 elastic constants in VASP, 5 runs (101 to 104 atoms): 943 to 1,771 s each on 16 vCPUs (AMD EPYC, Intel Xeon).", "HSE06 levels in VASP, 4 runs (101 to 104 atoms): 236 to 378 s each on 16 vCPUs (AMD EPYC, Intel Xeon).", "r²SCAN optical spectrum in VASP, 4 runs (101 to 104 atoms): 676 to 1,191 s each on 16 vCPUs (AMD EPYC, Intel Xeon).", "r²SCAN+rVV10 elastic constants in VASP, with no result: 983 s on 16 vCPUs (AMD EPYC).", "r²SCAN response to a field in VASP (again, by damped steps, as the Born charges had missed their sum rule) (104 atoms): 2,676 s on 16 vCPUs (Intel Xeon)."]}